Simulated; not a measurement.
{"formula": "Na3Ca2UO6", "space_group": "C2/m", "property": "Bader charges", "method": {"name": "r²SCAN+U (U = 1 eV on uranium), with Bader's analysis of the density", "program": "our DFT code", "known_error": "In our tests on over 100 crystals, our DFT code's and VASP's mean charges of an element differed by 0.01 e in the median, and by about 0.3 e at most, in perchlorates, where our DFT code's match a calculation with all the electrons."}, "notes": ["A Bader charge is not an oxidation state: in a salt it's usually smaller, and in an alloy it also counts how the atoms share the space.", "Our own script averages the atoms' charges, and gives any maximum of the density on a bond between two like atoms of a non-metal or metalloid to those atoms.", "The values leave out spin–orbit coupling.", "The remaining notes are on the crystal's structure and ground state.", "The ground state's moments on uranium are the spins alone, without the orbital moments that spin–orbit coupling brings. The real moments on uranium, and their order, may be quite different, or they may vanish.", "In our tests on UO₂, CeO₂ and CeF₃, the gap in r²SCAN+U was about 1 to 3 eV too narrow (against the measured gaps in Chen and Kaltsoyannis, J. Phys. Chem. C 126, 11426, 2022; Lukens et al., Chemical Science, 2023; and Itoh et al., Journal of Luminescence, 2009).", "With spin–orbit coupling a gap in r²SCAN+U is usually too narrow, so it needn't be nearer the real one than the gap without.", "r²SCAN+U can choose the wrong magnetic order, or give one to a crystal that really has none."], "caution": "The crystal's structure or ground state is in some doubt; see the notes after the results.", "structure": {"cell": {"a": 5.91, "b": 10.232, "c": 5.827, "beta": 109.95}, "sites": [["Na", "2a", 0, 0, 0], ["Na", "4g", 0, 0.3308, 0], ["Ca", "4h", 0, 0.1667, 0.5], ["U", "2d", 0, 0.5, 0.5], ["O", "4i", 0.2638, 0, 0.7122], ["O", "8j", 0.2271, 0.3454, 0.7179]], "relaxed_in": "r²SCAN+U (U = 1 eV on uranium)", "starting_structure": "a calculated one from the Alexandria database"}, "values": {"mean_charges_e": {"Na": 0.87, "Ca": 1.54, "U": 2.69, "O": -1.39}, "mean_basin_volumes_Å3": {"Na": 8.6, "Ca": 11.7, "U": 15.5, "O": 16.9}}, "ground_state": {"method": "r²SCAN+U", "program": "our DFT code", "energy_above_hull_meV_per_atom": 0, "magnetic_order": "ferromagnetic", "kind_of_order_is_decided_in_this_method": false}, "notes_on_the_results": {"notes": ["The remaining notes are on the crystal's structure and ground state.", "The magnetic order is undecided, since the lowest states are too close to rank with confidence."]}, "run_times": {"this_property": ["Our DFT code, r²SCAN+U single point with Bader charges (12 atoms, 294 k-points, spin-polarised): 30 s on 16 vCPUs (AMD EPYC)."]}}